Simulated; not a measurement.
{"formula": "Sr4Nb2O9", "space_group": "P6_3/m", "property": "elastic stiffness", "method": {"name": "r²SCAN, from the stresses under strains of about 1% with the atoms relaxed, at 0 K", "program": "dft", "known_error": "In our tests of r²SCAN on semiconductors and insulators without moments, the bulk modulus was typically 6% from the measured one (167 crystals), and the shear modulus 4%, mostly too high (57)."}, "notes": ["The constants are the independent ones, in Voigt's notation, with x along a and y in the plane of a and b.", "The first three moduli are a polycrystal's, as Hill's means of Reuss's and Voigt's bounds, and they give the sound speeds and the Debye temperature. The hydrostatic bulk modulus is a single crystal's, in the limit of zero pressure. The minimum conductivity is Cahill's estimate of what vibrations alone would carry in the same solid fully disordered, at high temperature, and isn't the crystal's.", "An elastically stable crystal can still have unstable vibrations.", "The remaining notes are on the crystal's structure and ground state.", "In a wide-gap oxide of Ti, V, Nb, Ta, Mo or W, the gap in r²SCAN is typically 0 to 15% below the measured edge of absorption, by our tests."], "values": {"bulk_modulus_GPa": 94.0, "shear_modulus_GPa": 43.3, "young_modulus_GPa": 113, "poisson_ratio": 0.3, "elastically_stable": true, "elastic_constants_GPa": {"C11": 180, "C12": 88.1, "C13": 57.7, "C33": 114, "C44": 41.3}, "density_g_per_cm3": 4.8, "hydrostatic_bulk_modulus_GPa": 90.0, "bulk_modulus_bounds_GPa": [90.0, 97.9], "shear_modulus_bounds_GPa": [42.9, 43.7], "universal_anisotropy_index": 0.19, "bulk_over_shear_modulus": 2.17, "young_moduli_along_x_y_z_GPa": [128, 128, 88.9], "linear_compressibilities_along_x_y_z_per_TPa": [2.35, 2.35, 6.41], "longitudinal_sound_speed_km_per_s": 5.62, "transverse_sound_speed_km_per_s": 3.0, "mean_sound_speed_km_per_s": 3.35, "debye_temperature_K": 399, "minimum_lattice_thermal_conductivity_W_per_m_K": 1.0}, "structure": {"cell": {"a": 5.884, "c": 15.692}, "sites": [["Sr", "2a", 0, 0, 0.25], ["Sr", "2b", 0, 0, 0], ["Sr", "4f", "1/3", "2/3", 0.139], ["Nb", "4f", "1/3", "2/3", 0.6542], ["O", "6h", 0.448, 0.0375, 0.25], ["O", "12i", 0.0826, 0.3502, 0.6031]], "relaxed_in": "r²SCAN", "starting_structure": "a calculated one from the Alexandria database"}, "ground_state": {"method": "r²SCAN", "program": "dft", "energy_above_hull_meV_per_atom": 0, "magnetic_order": "none"}, "run_times": {"this_property": ["r²SCAN relaxation in a fixed cell for the elastic constants, 5 runs (30 atoms, 50 k-points): from 17 s to 51 s (both of those: 6 steps) on 16 vCPUs (AMD EPYC), summing to 2.5 min."]}}